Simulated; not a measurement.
{"formula": "AuGa5Te8", "space_group": "P-42m", "property": "electric field gradients and quadrupole couplings", "method": {"name": "r²SCAN+rVV10", "program": "dft", "known_error": "These runs use's own PAW data, which differ from the ground state's."}, "notes": ["The gradients are for atoms at rest. Vzz is the tensor's principal value of largest size. A coupling is the size of eQVzz/h, for the isotope's tabulated quadrupole moment Q (Stone, IAEA, INDC(NDS)-0833, 2021). A site's number counts its element's sites in the structure's order.", "Spin–orbit coupling is left out, which can move the gradients at and beside Au and Te. In our tests it moved some heavy elements' by next to nothing, and Bi's in Bi₂Se₃ by over half.", "The remaining notes are on the crystal's structure and ground state.", "Without spin–orbit coupling, a narrow gap in r²SCAN+rVV10 of a compound of Sb, Te, Hg or Tl can be too wide as well as too narrow.", "With spin–orbit coupling a gap in r²SCAN+rVV10 is usually too narrow, so it needn't be nearer the real one than the gap without."], "caution": "The crystal's structure or ground state is in some doubt; see the notes after the results.", "structure": {"cell": {"a": 5.917, "c": 12.151}, "sites": [["Au", "1a", 0, 0, 0], ["Ga", "1b", 0.5, 0.5, 0.5], ["Ga", "4m", 0, 0.5, 0.2492], ["Te", "4n", 0.23, 0.23, 0.3867], ["Te", "4n", 0.2715, 0.2715, 0.8783]], "relaxed_in": "r²SCAN+rVV10", "starting_structure": "a guess, made by putting other elements into a structure that a learned potential had relaxed, and scaling its cell"}, "values": {"sites": {"Au": {"Vzz_1e21_V_per_m2": -2.28, "asymmetry": 0.0, "Vzz_axis": "along c", "isotope": "197Au", "quadrupole_coupling_size_MHz": 30.1, "highest_NQR_line_MHz": 15.1}, "Ga1": {"Vzz_1e21_V_per_m2": 0.27, "asymmetry": 0.0, "isotope": "69Ga", "quadrupole_coupling_size_MHz": 1.13, "highest_NQR_line_MHz": 0.566}, "Ga2": {"Vzz_1e21_V_per_m2": -3.68, "asymmetry": 0.72, "isotope": "69Ga", "quadrupole_coupling_size_MHz": 15.2, "highest_NQR_line_MHz": 8.25}, "Te1": {"Vzz_1e21_V_per_m2": -27.7, "asymmetry": 0.34}, "Te2": {"Vzz_1e21_V_per_m2": -37.4, "asymmetry": 0.47}}}, "ground_state": {"method": "r²SCAN+rVV10", "program": "dft", "energy_above_hull_meV_per_atom": 9, "magnetic_order": "none"}, "notes_on_the_results": {"notes": ["By Löwdin's projections in the DFT code, Au's d orbitals hold 9.78 electrons, and dxy + dx²−y² − (dxz + dyz)/2 − dz² is −0.02, with z along the axis of Vzz. These counts move charge from anions to cations, so they compare only between sites with like neighbours, and to about 0.03 electron. A positive imbalance makes Vzz more positive, but uneven p orbitals, which aren't counted, often outweigh it.", "The gradient at Au is less sure than the known error says. Those of linear gold(I) were 11 to 38% too small, and those of square-planar gold(III) up to 1.9 mm/s off, most of all where the measured one is near zero.", "The remaining notes are on the crystal's structure and ground state.", "Another structure of this formula, one built by analogy with a form of AgIn₅Te₈, in space group C2, lies 5 meV per atom below the crystal."]}, "run_times": {"this_property": ["r²SCAN+rVV10 single point with electric field gradients (14 atoms, 100 k-points): 52 s on 4 vCPUs (Intel Xeon).", "r²SCAN+rVV10 single point (14 atoms, 100 k-points): 52 s on 4 vCPUs (AMD EPYC).", "Together these used 6.9 vCPU-minutes."]}}